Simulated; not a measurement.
{"formula": "V2Sb", "space_group": "I4/mmm", "property": "magnetic ordering temperature, exchange couplings and magnons", "method": {"name": "r²SCAN linear response, with a classical Monte Carlo", "program": "The DFT code and UppASD 6.0.2"}, "notes": ["The spins are turned slightly, with all the electrons free to relax, and the energy is mapped on E = −Σ J e·e over pairs of unit vectors, so a positive J favours parallel spins.", "The Curie–Weiss temperature is much rougher than an ordering temperature, and can have the wrong sign where couplings compete.", "A coupling's neighbours are the number of such pairs that an atom of its first site has, on average.", "An element's sites are numbered as they come in the structure.", "The values leave out spin–orbit coupling.", "The remaining notes are on the crystal's structure and ground state.", "r²SCAN can give a metal moments that are too large, or that the real one lacks, and can choose the wrong order.", "r²SCAN's large moments on V made several metals' volumes over 5% too large in our tests."], "caution": "Some of these results are doubtful; see the notes after them.", "values": {"neel_temperature_K": 834, "mean_field_temperature_K": 1610, "curie_weiss_temperature_K": -2080, "model_keeps_the_order": true, "magnon_bandwidth_meV": 614, "fastest_magnon_speed_km_per_s": 83, "slowest_magnon_speed_km_per_s": 62, "mean_spins_with_what_they_induce_μB": {"V1": 1.62, "V2": 1.94}, "chief_couplings": [{"pair": "V1–V2", "distance_Å": 2.64, "neighbours": 4, "spins": "opposed", "J_meV": -125.0}, {"pair": "V1–V2", "distance_Å": 4.91, "neighbours": 8, "spins": "opposed", "J_meV": 2.8}, {"pair": "V1–V2", "distance_Å": 5.18, "neighbours": 4, "spins": "parallel", "J_meV": 2.9}, {"pair": "V1–V1", "distance_Å": 2.93, "neighbours": 4, "spins": "parallel", "J_meV": -31.5}, {"pair": "V1–V1", "distance_Å": 4.14, "neighbours": 2, "spins": "parallel", "J_meV": 31.2}, {"pair": "V1–V1", "distance_Å": 4.14, "neighbours": 2, "spins": "parallel", "J_meV": -10.2}, {"pair": "V2–V2", "distance_Å": 3.28, "neighbours": 1, "spins": "parallel", "J_meV": -83.8}, {"pair": "V2–V2", "distance_Å": 4.14, "neighbours": 4, "spins": "parallel", "J_meV": 3.8}, {"pair": "V2–V2", "distance_Å": 5.28, "neighbours": 4, "spins": "parallel", "J_meV": 7.1}]}, "structure": {"cell": {"a": 4.138, "c": 12.77}, "sites": [["V", "4c", 0, 0.5, 0], ["V", "4e", 0, 0, 0.1283], ["Sb", "4e", 0, 0, 0.3515]], "relaxed_in": "r²SCAN", "starting_structure": "a calculated one from the Open Quantum Materials Database"}, "ground_state": {"method": "r²SCAN", "program": "dft", "energy_above_hull_meV_per_atom": 0, "magnetic_order": "antiferromagnetic"}, "notes_on_the_results": {"notes": ["In this calculation it is a metal.", "All of one atom's couplings add up to: V1 +404, V2 +431 meV. In such a sum each counts as positive where it favours this order. The model fades them out between 12 and 24 Å, and each sum is of the faded ones, though the chief couplings are given whole. In the model, parallel spins lie 482 meV per spin above this order, with the structure held.", "In the model this order is stable against every small turn, so no spiral, canting or other order lies lower.", "Couplings that oppose this order cancel 33% of those that favour it. The Monte Carlo's figure is sensitive to errors in that share.", "The magnons are from linear spin-wave theory without anisotropy. The higher magnons would be broadened by the electrons' spin flips.", "The response is on a k-mesh of 432 points, with a smearing of 0.1 eV.", "A metal's distant couplings converge slowly. In our test on 142 metals of up to 16 atoms, by the force theorem, a k-mesh 1.5 times as fine, with the couplings faded out by 36 Å, changed the mean-field temperature by a median 1%. It changed those stiffnesses and magnon speeds that we would give as values by a median 3%, and one in ten by over 14%, and it reversed the order's stability against small turns in 9 of the metals."]}, "run_times": {"this_property": ["r²SCAN single point (12 atoms, 100 k-points, spin-polarised, light settings): 10 s on 4 vCPUs (AMD EPYC).", "r²SCAN single point with exchange couplings (12 atoms, 432 k-points, spin-polarised): 20 min on 8 vCPUs (Intel Xeon).", "UppASD, classical Heisenberg Monte Carlo temperature scan with the model's ground state and spin waves (8 spins and 8,352 couplings per cell, supercells of some thousands of spins): 11 min on 4 vCPUs (Intel Xeon).", "Together these used 3.5 vCPU-hours."]}}